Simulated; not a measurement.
{"formula": "AgBiSn2S4", "space_group": "P2/m", "property": "optical response and colour of a metal", "method": {"name": "r²SCAN", "program": "dft", "known_error": "In our tests on 21 metals, its reflectance near 633 nm missed the measured one by 4 percentage points in the median, but by 19 to 28 in copper, TiN and AuAl₂, and in an earlier test by 38 in VN."}, "notes": ["The spectrum is that of independent particles, without local fields or spin–orbit coupling. The free electrons' damping isn't calculated, but taken as 0.1 eV. The transitions between bands are smeared by 0.1 eV, and their lifetimes, which would smooth peaks and dips, are left out.", "A reflectance is a flat surface's at normal incidence, and the colour is that of its mirror reflection in daylight. They and ε are means over polarisations. The film is free-standing and has that mean ε, and the sunlight is AM1.5G. The sphere is far smaller than the wavelength, and a value for a range is a mean over photon energy. The dip is the lowest clear local minimum from 390 to 750 nm, and its place is only rough.", "The remaining notes are on the crystal's structure and ground state.", "r²SCAN puts Cu's and Ag's filled d levels too high, so such a compound's gap is typically 0.6 to 1.1 eV too narrow, and can close."], "caution": "Some of these results are doubtful; see the notes after them.", "values": {"unscreened_plasma_energy_of_free_electrons_eV": null, "polarisation_of_plasmon_and_onset": "none, as they are those of the mean ε", "lowest_plasmon_eV": null, "interband_onset_eV": null, "reflectance_percent": {"450 nm": 48, "550 nm": 54, "633 nm": 52, "650 nm": 52}, "permittivity_at_633_nm": {"ε1": 13, "ε2": 25}, "dip_in_reflectance": {"wavelength_nm": 410, "reflectance_percent": 45}, "interband_ε2": {"0.5 eV": 5.5, "0.75 eV": 9.8, "1 eV": 14, "1.25 eV": 21, "1.5 eV": 23, "2 eV": 26, "3 eV": 14, "5 eV": 6.9}, "colour_CIELAB": {"L*": 78, "a*": -2, "b*": 5, "C*": 6}, "sunlight_absorbed_by_an_opaque_piece_percent": 49, "daylight_through_a_10_nm_film_percent": 18, "width_of_hyperbolic_range_eV": 0.0, "absorption_of_a_small_sphere_in_water_um2_per_um3": {"400 to 700 nm": 12, "700 to 1350 nm": 2.7}, "mean_interband_ε2_from_800_to_2500_nm": 15}, "structure": {"cell": {"a": 6.94, "b": 4.085, "c": 6.969, "beta": 109.07}, "sites": [["Ag", "1a", 0, 0, 0], ["Bi", "1f", 0, 0.5, 0.5], ["Sn", "1e", 0.5, 0.5, 0], ["Sn", "1g", 0.5, 0, 0.5], ["S", "2m", 0.2417, 0, 0.7548], ["S", "2n", 0.2444, 0.5, 0.2461]], "relaxed_in": "r²SCAN", "starting_structure": "a calculated one from the Alexandria database"}, "ground_state": {"method": "r²SCAN", "program": "dft", "energy_above_hull_meV_per_atom": 86, "magnetic_order": "none"}, "notes_on_the_results": {"notes": ["In this method it is a semimetal, whose few free carriers depend on how the Fermi level is smeared. Their plasma energy comes out about 1.0 eV (1.1 along b, 1.0 at 49° from c and 0.9 at 30° from a), which is too rough to count as a value, and the plasmon gets none either.", "Up to 8 eV, the mean ε₂ of the transitions between bands has local peaks of 27 at 2.1 eV and 18 at 3.5 eV. It is already over 1 at 0.3 eV, the lowest energy that is looked at, so no onset is given.", "At 633 nm, depending on the polarisation, the reflectance runs from 48 to 57%, a contrast of 9 points.", "The absorption of a small sphere of it in water has no strong, clear peak between 0.5 and 5 eV, but rises to 74 μm² per μm³ by 5 eV. The sphere's plasmon needs ε₁ near −3.5 and a small ε₂.", "From 2.20 eV to 2.99 eV, ε₁ is negative for one polarisation and positive for another, and that is the widest of several such stretches. But to count as hyperbolic it has to be larger in size than ε₂ in both, and no such range is 0.05 eV wide. Within that stretch it comes nearest at 2.36 eV, where ε is −3.2 + 24i at 33° from a and 7.1 + 19i at 53° from c.", "The remaining notes are on the crystal's structure and ground state.", "Spin–orbit coupling takes the ground state's density of states at the Fermi level from 0.06 to 0.09 per eV per atom."]}, "run_times": {"this_property": ["r²SCAN single point with independent-particle optics (8 atoms, 336 k-points, 168-point k-mesh for the optics, 97 bands, k·p interpolation between the k-points): 79 s on 4 vCPUs (AMD EPYC)."]}}